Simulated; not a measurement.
{"conductor": "ZrSi2 (C49)", "space_group": "Cmcm (63)", "shape": "a free-standing (010) film with both faces ending in Si that, as cut, lies 2.14 Å above the next layer, of Zr", "atoms_in_the_bare_cut's_repeat": "Zr12Si26", "nominal_thickness_nm_at_r²SCAN's_lattice": 4.71, "series": ["The (010) films of ZrSi2 (C49) with both faces ending in Si that, as cut, lies 2.14 Å above the next layer, of Zr"], "about": "The ballistic conductance counts the channels that are open along the current, with the atoms at rest. It's the most that this perfect periodic structure could pass, with ideal contacts, and isn't a resistivity: a real line conducts far less once it's longer than a mean free path, and roughness can scatter its surface's states most.", "method": "Plane-wave PAW DFT in VASP, in r²SCAN, PBEsol, RPBE and PBEsol+SOC, at 450 eV, with the datasets Si and Zr_sv, about 15 Å of vacuum and no dipole correction. The structure is r²SCAN's, and in PBEsol and RPBE it's scaled evenly to that method's own bulk volume, without being relaxed again. PBEsol+SOC adds spin–orbit coupling to PBEsol's converged potential, without further self-consistency. The self-consistent run, which gives the work function, has a Gaussian smearing of 0.06 eV, and k-points that span 60 Å or more. In its fixed potential we took the bands and their slopes at 547 k-points in r²SCAN, on a mesh that is 2 times as fine near the Fermi level. Our own script then continued each level linearly across its cell of that mesh, found the chemical potential at 300 K, and averaged the number of open channels over the electrons' energies. The bulk's values are calculated likewise, along the same direction. The nominal thickness is that of a layer that holds the conductor's atoms at the bulk's mean volume for an atom. The excess energy is at 0 K, over as much of the bulk crystal as its atoms make, with the rest as diamond Si. That is a lower bound, as the conductor may form a richer compound before it can stand beside that element. 1 fΩ m² is 10⁻¹⁵ Ω m², and one quantum is 77.5 µS.", "structure_found_by": "It's a flat cut through the crystal. It keeps r²SCAN's bulk lattice along its plane, in the shortest repeat. PBEsol relaxed all its atoms, both as cut and from a shaken start with no symmetry. The shaken one ended no lower, to within 11 meV, so r²SCAN then relaxed the other. Longer repeats and other packings weren't searched, so it needn't be the lowest form, and a real film might reconstruct or break up. r²SCAN's relaxation has 0.1 eV of smearing, and k-points that span 40 Å or more. With those it also tried a start with parallel moments and one with mixed signs. No moment of 0.1 μB stayed that lowers the cell by 3 meV, so the final runs start with no spin.", "tests": "Our sums gave free electrons' exact conductance within 1% in one, two and three dimensions, but they can miscount at a node or a small gap, usually upwards, unless the mesh there is very fine. Several metals' bulk conductances are within about 1% of those that a second code, our DFT code, gave by another method, and CoSi's and CuAl2's within 3%. A finer mesh moved most tested bulks' by at most about 1%. In seven films, of Cu, Ru, Mo, NiAl, MoP, CoSi and NbAs, a cutoff of 600 eV, 5 Å more vacuum, denser k-points or a finer mesh for the bands moved r²SCAN's conductance by at most 1.1%, its excess energy by 0.4% and its work function by 0.03 eV (0.7%). ", "lab_check": "The conductance hasn't been checked against measurements. The work functions missed our check, on 24 clean faces of ten elements, in films of 1.5 nm or more, against Derry, Kern and Worth's recommended values (as arXiv:1902.07811 quotes them). On average r²SCAN's were 0.28 eV (5.9%) off, PBEsol's 0.20 eV (4.2%) and RPBE's 0.41 eV (8.7%), mostly too low, where our mark was 5%. Their changes between faces were 38 to 43% off, against a mark of 35%, though about 89% had the right sign.", "results": {"r²SCAN": {"ballistic_conductance_along": {"[001]": {"in_quanta_of_2e2_over_h_per_nm_of_width": 22.5, "per_area_of_the_cross_section_per_fOhm_m2": 0.371, "the_bulk's_per_fOhm_m2": 0.374, "over_the_bulk's": 0.991, "quanta_with_the_chemical_potential_shifted_by_eV": {"-0.2": 21.5, "-0.1": 22.5, "+0.1": 24.0, "+0.2": 26.1}, "conductivity_over_the_bulk's_if_all_states_had_one_lifetime": 0.907}, "[100]": {"in_quanta_of_2e2_over_h_per_nm_of_width": 19.3, "per_area_of_the_cross_section_per_fOhm_m2": 0.318, "the_bulk's_per_fOhm_m2": 0.332, "over_the_bulk's": 0.959, "quanta_with_the_chemical_potential_shifted_by_eV": {"-0.2": 18.3, "-0.1": 18.4, "+0.1": 21.5, "+0.2": 24.3}, "conductivity_over_the_bulk's_if_all_states_had_one_lifetime": 0.813}}, "density_of_states_at_the_chemical_potential_per_eV_and_atom_of_the_conductor": 0.272, "the_bulk's_density_of_states": 0.206, "work_function_eV": 5.37, "excess_energy_eV_per_atom": 0.094, "excess_energy_per_nominal_surface_J_m2": 2.11}, "PBEsol": {"lengths_scaled_by": 0.9918, "ballistic_conductance_along": {"[001]": {"in_quanta_of_2e2_over_h_per_nm_of_width": 22.8, "per_area_of_the_cross_section_per_fOhm_m2": 0.379, "the_bulk's_per_fOhm_m2": 0.377, "over_the_bulk's": 1.0, "quanta_with_the_chemical_potential_shifted_by_eV": {"-0.2": 22.2, "-0.1": 23.2, "+0.1": 23.1, "+0.2": 24.8}, "conductivity_over_the_bulk's_if_all_states_had_one_lifetime": 0.873}, "[100]": {"in_quanta_of_2e2_over_h_per_nm_of_width": 19.4, "per_area_of_the_cross_section_per_fOhm_m2": 0.321, "the_bulk's_per_fOhm_m2": 0.34, "over_the_bulk's": 0.945, "quanta_with_the_chemical_potential_shifted_by_eV": {"-0.2": 19.3, "-0.1": 19.1, "+0.1": 21.1, "+0.2": 24.1}, "conductivity_over_the_bulk's_if_all_states_had_one_lifetime": 0.769}}, "density_of_states_at_the_chemical_potential_per_eV_and_atom_of_the_conductor": 0.31, "the_bulk's_density_of_states": 0.217, "work_function_eV": 5.3, "excess_energy_eV_per_atom": 0.082, "excess_energy_per_nominal_surface_J_m2": 1.89}, "RPBE": {"lengths_scaled_by": 1.0066, "ballistic_conductance_along": {"[001]": {"in_quanta_of_2e2_over_h_per_nm_of_width": 23.0, "per_area_of_the_cross_section_per_fOhm_m2": 0.376, "the_bulk's_per_fOhm_m2": 0.381, "over_the_bulk's": 0.987, "quanta_with_the_chemical_potential_shifted_by_eV": {"-0.2": 21.7, "-0.1": 23.2, "+0.1": 24.3, "+0.2": 26.1}, "conductivity_over_the_bulk's_if_all_states_had_one_lifetime": 0.88}, "[100]": {"in_quanta_of_2e2_over_h_per_nm_of_width": 19.9, "per_area_of_the_cross_section_per_fOhm_m2": 0.326, "the_bulk's_per_fOhm_m2": 0.341, "over_the_bulk's": 0.956, "quanta_with_the_chemical_potential_shifted_by_eV": {"-0.2": 19.0, "-0.1": 19.2, "+0.1": 22.0, "+0.2": 25.1}, "conductivity_over_the_bulk's_if_all_states_had_one_lifetime": 0.797}}, "density_of_states_at_the_chemical_potential_per_eV_and_atom_of_the_conductor": 0.311, "the_bulk's_density_of_states": 0.232, "work_function_eV": 5.17, "excess_energy_eV_per_atom": 0.078, "excess_energy_per_nominal_surface_J_m2": 1.74}, "PBEsol+SOC": {"lengths_scaled_by": 0.9918, "ballistic_conductance_along": {"[001]": {"in_quanta_of_2e2_over_h_per_nm_of_width": 22.2, "per_area_of_the_cross_section_per_fOhm_m2": 0.369, "the_bulk's_per_fOhm_m2": 0.377, "over_the_bulk's": 0.979, "quanta_with_the_chemical_potential_shifted_by_eV": {"-0.2": 22.0, "-0.1": 22.9, "+0.1": 22.5, "+0.2": 24.3}, "conductivity_over_the_bulk's_if_all_states_had_one_lifetime": 0.856}, "[100]": {"in_quanta_of_2e2_over_h_per_nm_of_width": 19.0, "per_area_of_the_cross_section_per_fOhm_m2": 0.315, "the_bulk's_per_fOhm_m2": 0.34, "over_the_bulk's": 0.928, "quanta_with_the_chemical_potential_shifted_by_eV": {"-0.2": 19.1, "-0.1": 18.9, "+0.1": 20.6, "+0.2": 23.8}, "conductivity_over_the_bulk's_if_all_states_had_one_lifetime": 0.745}}, "density_of_states_at_the_chemical_potential_per_eV_and_atom_of_the_conductor": 0.309, "the_bulk's_density_of_states": 0.218}}, "agreement_on_the_conductance_per_area": {"[001]": {"range_across_methods_as_percent_of_their_mean": 3, "it_is": "within 3% of the bulk's in at least one method"}, "[100]": {"range_across_methods_as_percent_of_their_mean": 3, "it_is": "below the bulk's in every method"}}, "inside_the_film": {"about": "In r²SCAN. The shares of the conductance along [001] weigh each state by its projections on the atoms' spheres, which favour d orbitals.", "layers": 31, "spacings_of_the_top_layers_in_the_bulk_and_here_A": [[2.141, 2.234], [0.807, 0.658], [1.535, 1.586]], "percent_of_the_conductance_by_layer_from_the_top": [["Si2", 8.6], ["Zr", 7.6], ["Si", 1.2], ["Si", 0.9], ["Zr", 4.2], ["Si2", 1.5], ["Zr", 4.3], ["Si", 0.8], ["Si", 0.8], ["Zr", 4.8], ["Si2", 2.0], ["Zr", 5.0], ["Si", 0.9], ["Si", 0.9], ["Zr", 5.3], ["Si2", 2.1], ["Zr", 5.3], ["Si", 0.9], ["Si", 0.9], ["Zr", 5.0], ["Si2", 2.0], ["Zr", 4.8], ["Si", 0.8], ["Si", 0.8], ["Zr", 4.3], ["Si2", 1.5], ["Zr", 4.2], ["Si", 0.9], ["Si", 1.2], ["Zr", 7.6], ["Si2", 8.6]], "surface_states": {"about": "States with over three quarters of their weight within 5 Å of the outermost atoms. We haven't tested which of them are topological.", "percent_of_the_conductance": 27, "percent_of_the_atoms_that_lie_there": 26}}, "structure_in_r²SCAN": {"repeat_A": [[3.664, 0.0, 0.0], [0.0, 3.689, 0.0]], "currents'_directions": {"[001]": [1.0, 0.0, 0.0], "[100]": [0.0, 1.0, 0.0]}, "atoms_A": [["Si", 0.916, 1.844, 7.513], ["Si", 2.748, 3.689, 7.512], ["Zr", 2.748, 1.844, 9.746], ["Si", 0.916, 3.689, 10.405], ["Si", 2.748, 3.689, 11.99], ["Zr", 0.916, 1.844, 12.823], ["Si", 0.916, 3.689, 14.957], ["Si", 2.748, 1.844, 14.965], ["Zr", 2.748, 3.689, 17.106], ["Si", 0.916, 1.844, 17.901], ["Si", 2.748, 1.844, 19.44], ["Zr", 0.916, 3.689, 20.247], ["Si", 0.916, 1.844, 22.381], ["Si", 2.748, 3.689, 22.391], ["Zr", 2.748, 1.844, 24.525], ["Si", 0.916, 3.689, 25.327], ["Si", 2.748, 3.689, 26.862], ["Zr", 0.916, 1.844, 27.664], ["Si", 0.916, 3.689, 29.796], ["Si", 2.748, 1.844, 29.804], ["Zr", 2.748, 3.689, 31.936], ["Si", 0.916, 1.844, 32.738], ["Si", 2.748, 1.844, 34.273], ["Zr", 0.916, 3.689, 35.075], ["Si", 0.916, 1.844, 37.209], ["Si", 2.748, 3.689, 37.219], ["Zr", 2.748, 1.844, 39.353], ["Si", 0.916, 3.689, 40.16], ["Si", 2.748, 3.689, 41.699], ["Zr", 0.916, 1.844, 42.494], ["Si", 0.916, 3.689, 44.635], ["Si", 2.748, 1.844, 44.643], ["Zr", 2.748, 3.689, 46.777], ["Si", 0.916, 1.844, 47.61], ["Si", 2.748, 1.844, 49.195], ["Zr", 0.916, 3.689, 49.854], ["Si", 0.916, 1.844, 52.088], ["Si", 2.748, 3.689, 52.087]]}, "run_times": ["r²SCAN relaxation of a bulk crystal, in VASP, 4 runs (2 to 6 atoms): 14 to 250 s each on 16 vCPUs (AMD EPYC, Intel Xeon).", "r²SCAN bands of a bulk crystal, in VASP (6 atoms): 4,991 s on 32 vCPUs (AMD EPYC).", "PBEsol relaxation of a bulk crystal, in VASP, 4 runs (2 to 6 atoms): 5 to 274 s each on 16 vCPUs (AMD EPYC, Intel Xeon).", "PBEsol bands of a bulk crystal, in VASP (6 atoms): 1,603 s on 32 vCPUs (Intel Xeon).", "RPBE relaxation of a bulk crystal, in VASP, 4 runs (2 to 6 atoms): 10 to 218 s each on 16 vCPUs (AMD EPYC, Intel Xeon).", "RPBE bands of a bulk crystal, in VASP (6 atoms): 1,637 s on 32 vCPUs (AMD EPYC).", "PBEsol bands with spin–orbit coupling of a bulk crystal, in VASP (6 atoms): 8,973 s on 32 vCPUs (Intel Xeon).", "PBEsol relaxation of a film, in VASP, which ended unfinished (38 atoms): 9,100 s on 32 vCPUs (AMD EPYC).", "PBEsol relaxation of a film, in VASP, 2 runs (38 atoms): 1,580 to 5,651 s each on 32 vCPUs (AMD EPYC).", "r²SCAN relaxation of a film, in VASP, which ended unfinished (38 atoms): 16,197 s on 32 vCPUs (AMD EPYC).", "r²SCAN relaxation of a film, in VASP (38 atoms): 1,620 s on 32 vCPUs (AMD EPYC).", "r²SCAN single point of a film, in VASP, 2 runs (38 atoms): 4,929 to 4,933 s each on 32 vCPUs (AMD EPYC).", "r²SCAN bands of a film, in VASP (38 atoms): 22,335 s on 32 vCPUs (AMD EPYC).", "r²SCAN single point of a bulk crystal, in VASP, 2 runs (2 to 6 atoms): 27 to 560 s each on 16 vCPUs (AMD EPYC).", "PBEsol bands of a film, in VASP (38 atoms): 4,026 s on 32 vCPUs (Intel Xeon).", "PBEsol single point of a bulk crystal, in VASP, 2 runs (2 to 6 atoms): 9 to 187 s each on 16 vCPUs (AMD EPYC, Intel Xeon).", "RPBE bands of a film, in VASP (38 atoms): 3,666 s on 32 vCPUs (Intel Xeon).", "RPBE single point of a bulk crystal, in VASP, 2 runs (2 to 6 atoms): 9 to 213 s each on 16 vCPUs (AMD EPYC).", "PBEsol bands with spin–orbit coupling of a film, in VASP (38 atoms): 13,981 s on 32 vCPUs (AMD EPYC)."]}